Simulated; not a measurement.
{"formula": "SrCuSn2Se4", "space_group": "Cmcm", "property": "orbital make-up of the electronic states", "method": {"name": "r²SCAN+rVV10, with Löwdin's projections of the states", "program": "our DFT code", "known_error": "In our tests on 61 crystals, our DFT code and VASP agreed within 0.05 eV on a centre and 1 point on a share nine times in ten, but another choice of orbitals often changes a share by 10 to 60% of itself, and typically moves a centre by 0.1 eV, or by 0.3 for an early metal's d and 0.7 for a metal's p."}, "notes": ["Our DFT code projects the states on free atoms' orbitals, made orthogonal by Löwdin's method, and our own script averages over energy, so counts and shares are approximate.", "A shell's centre is the mean energy of the middle 80% of its filled states, over all its element's atoms, and its marks are the means around their 10% and 90% points. Its count includes its share of the bonds, so a formally empty shell has one too.", "Energies are from the Fermi level, and states are counted down to −12 eV, or −17 for Sn 5s, Sn 5p and Se 4p. A shell may have gaps between its marks, so its centre is a mean and needn't be a level. Weight in a distant band can pull a mark far out, and the centre too.", "Densities of states are of both spins, and are converged to about 5%, except beside narrow peaks and in dips. Those at the Fermi level are averaged over about 0.1 eV, so beside a steep edge they take in its tail.", "The rest of the states lies in shells that aren't named, such as most elements' outer s, or in no orbital, as between the atoms. Most metals' empty p shells aren't projected on, so their neighbours' counts and shares take in part of that weight.", "The empty d shell of Sr is projected on for the shares, and not for the counts.", "The d shell of Sr is wide enough to take in part of the neighbours' states, so its weight at the Fermi level can be too high.", "These states are calculated without spin–orbit coupling, which would split Se 4p and Sn 5p."], "values": {"filled_shells": {"Cu 3d": {"electrons_per_atom": 9.8, "centre_eV": -2.08, "lower_mark_eV": -3.7, "upper_mark_eV": -0.9}, "Sn 5s": {"electrons_per_atom": 1.8, "centre_eV": -6.02, "lower_mark_eV": -9.7, "upper_mark_eV": -0.7}, "Sn 5p": {"electrons_per_atom": 1.8, "centre_eV": null, "lower_mark_eV": null, "upper_mark_eV": -1.5}, "Se 4p": {"electrons_per_atom": 4.8, "centre_eV": -3.03, "lower_mark_eV": -5.7, "upper_mark_eV": -0.9}}, "states_at_the_fermi_level_per_eV_per_atom": 0.29, "mean_states_per_eV_per_atom_in_ranges_from_the_fermi_level": {"−1.5 to 0 eV": 0.64, "−0.3 to 0 eV": 0.37, "0 to 0.3 eV": 0.22, "0 to 1.5 eV": 0.084}, "shares_at_the_fermi_level_percent": {"Se 4p": 50, "Sn 5s": 25, "Cu 3d": 7, "Sn 5p": 7, "Sr 4d": 5, "the rest": 5}, "states_at_the_fermi_level_per_eV_per_atom_of_its_element": {"Sr 4d": 0.12, "Cu 3d": 0.17, "Sn 5s": 0.29, "Sn 5p": 0.086, "Se 4p": 0.29}}, "structure": {"cell": {"a": 4.157, "b": 13.465, "c": 14.368}, "sites": [["Sr", "4c", 0, 0.1081, 0.25], ["Cu", "4c", 0, 0.8433, 0.25], ["Sn", "8f", 0, 0.3663, 0.0573], ["Se", "4a", 0, 0, 0], ["Se", "4c", 0, 0.4349, 0.25], ["Se", "8f", 0, 0.2759, 0.6218]], "relaxed_in": "r²SCAN+rVV10", "starting_structure": "a calculated one from the Alexandria database"}, "ground_state": {"method": "r²SCAN+rVV10", "program": "our DFT code", "energy_above_hull_meV_per_atom": 70, "magnetic_order": "none"}, "notes_on_the_results": {"notes": ["Part of Sn 5p lies far down, among the s bands, which pull its lower mark down to −13.3 eV, and can pull its centre too, which comes out at −4.93 eV, so neither is given as a value.", "Within 1.5 eV of the Fermi level the density of states, per eV and atom and averaged over about 0.1 eV, is highest (1.04) at the lower end of that range. Unaveraged, it is under 0.002, as in a gap or a very light band, from about +0.98 to +1.48 eV."]}, "run_times": {"this_property": ["Our DFT code, r²SCAN+rVV10 single point with density of states, 2 runs (16 atoms, 243 k-points, 1,445-point k-mesh for the density of states): 98 s to 3.8 min each on 16 vCPUs (Intel Xeon).", "Of these, the runs added for the analysis of the shells (methods run: r²SCAN+rVV10) used 26 vCPU-minutes.", "Of these, the runs added for the analysis of the Fermi level (methods run: r²SCAN+rVV10) used 61 vCPU-minutes.", "A calculation may also rest on runs that weren't added for it."]}}